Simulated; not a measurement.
{"formula": "La2CuScS5", "space_group": "Pnma", "property": "spin–orbit splittings at the band edges", "method": {"name": "r²SCAN with spin–orbit coupling", "program": "dft", "known_error": "In our tests on 11 semiconductors with no atom heavier than tellurium, r²SCAN's split-off energies were typically 5% under the measured ones (in Carrier and Wei, arXiv:cond-mat/0403409), while its gaps are usually too narrow, and its spin splittings have had only one test against measurement (Sakano et al., arXiv:1205.3005)."}, "notes": ["The bands, and so the gap, were made self-consistent with spin–orbit coupling, with no atom moved.", "The crystal has an inversion, which with time reversal keeps every level twofold, so no band's spins are split.", "The remaining notes are on the crystal's structure and ground state.", "r²SCAN puts Cu's and Ag's filled d levels too high, so such a compound's gap is typically 0.6 to 1.1 eV too narrow, and can close."], "structure": {"cell": {"a": 11.513, "b": 3.917, "c": 16.993}, "sites": [["La", "4c", 0.0177, 0.25, 0.1784], ["La", "4c", 0.3669, 0.25, 0.0938], ["Cu", "4c", 0.4149, 0.25, 0.4995], ["Sc", "4c", 0.3057, 0.25, 0.8629], ["S", "4c", 0.0111, 0.25, 0.6943], ["S", "4c", 0.1038, 0.25, 0.9275], ["S", "4c", 0.117, 0.25, 0.4602], ["S", "4c", 0.2565, 0.25, 0.2764], ["S", "4c", 0.3169, 0.25, 0.615]], "relaxed_in": "r²SCAN", "starting_structure": "a guess, made by putting other elements into another crystal's structure, and relaxing or resizing it with learned potentials"}, "values": {"r²SCAN_gap_without_the_coupling_eV": 0.72, "r²SCAN_gap_with_the_coupling_eV": 0.72, "valence_top_at": "Γ", "conduction_bottom_at": "Γ", "valence_spin_splitting_meV": 0, "valence_spin_splitting_coefficient_α_eV_Å": 0, "conduction_spin_splitting_meV": 0, "conduction_spin_splitting_coefficient_α_eV_Å": 0}, "ground_state": {"method": "r²SCAN", "program": "dft", "energy_above_hull_meV_per_atom": 0, "magnetic_order": "none"}, "notes_on_the_results": {"notes": ["Without the coupling, neither edge is a threefold level that lies clear of the other bands, so no split-off energy is given."]}, "run_times": {"this_property": ["r²SCAN+SOC single point with band energies (36 atoms, 24 k-points, with a search for the band edges over many further k-points): 75 s on 16 vCPUs (AMD EPYC)."]}}